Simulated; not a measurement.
{"formula": "Ba3Pd4Al7", "space_group": "C2/m", "property": "optical response and colour of a metal", "method": {"name": "r²SCAN", "program": "dft", "known_error": "In our tests on 21 metals, its reflectance near 633 nm missed the measured one by 4 percentage points in the median, but by 19 to 28 in copper, TiN and AuAl₂, and in an earlier test by 38 in VN."}, "notes": ["The spectrum is that of independent particles, without local fields or spin–orbit coupling. The free electrons' damping isn't calculated, but taken as 0.1 eV. The transitions between bands are smeared by 0.1 eV, and their lifetimes, which would smooth peaks and dips, are left out.", "A reflectance is a flat surface's at normal incidence, and the colour is that of its mirror reflection in daylight. They and ε are means over polarisations. The film is free-standing and has that mean ε, and the sunlight is AM1.5G. The sphere is far smaller than the wavelength, and a value for a range is a mean over photon energy. The dip is the lowest clear local minimum from 390 to 750 nm, and its place is only rough.", "The lowest plasmon is taken as the first energy at which ε₁ rises through zero with an ε₂ under 2, or under 5 if that zero is sharp. The strongest peak of energy loss can lie far higher. Over 8 eV ε₁ often grazes zero, so the plasmon can be many eV wide, and another zero could have counted. Its energy hasn't been tested against measurement."], "caution": "The crystal's structure or ground state is in some doubt; see the notes after the results.", "structure": {"cell": {"a": 16.859, "b": 4.387, "c": 11.257, "beta": 129.54}, "sites": [["Ba", "2a", 0, 0, 0], ["Ba", "4i", 0.2817, 0, 0.292], ["Pd", "4i", 0.1091, 0, 0.815], ["Pd", "4i", 0.3183, 0, 0.6018], ["Al", "2c", 0, 0, 0.5], ["Al", "4i", 0.1115, 0, 0.3999], ["Al", "4i", 0.3099, 0, 1.0144], ["Al", "4i", 0.5062, 0, 0.706]], "relaxed_in": "r²SCAN", "starting_structure": "a guess, made by putting other elements into a known structure and scaling its cell"}, "values": {"unscreened_plasma_energy_of_free_electrons_eV": 3.28, "least_unscreened_plasma_energy_over_polarisations_eV": 2.11, "polarisation_of_plasmon_and_onset": "in the direction in which the crystal conducts best", "lowest_plasmon_eV": 11.51, "interband_onset_eV": null, "reflectance_percent": {"450 nm": 41, "550 nm": 46, "633 nm": 55, "650 nm": 57}, "permittivity_at_633_nm": {"ε1": -5.2, "ε2": 10}, "dip_in_reflectance": {"wavelength_nm": 470, "reflectance_percent": 40}, "interband_ε2": {"0.5 eV": 86, "0.75 eV": 47, "1 eV": 31, "1.25 eV": 24, "1.5 eV": 17, "2 eV": 9.7, "3 eV": 11, "5 eV": 4.7}, "plasmonic_quality_−ε1/ε2_at_633_nm": 0.51, "colour_CIELAB": {"L*": 74, "a*": 5, "b*": 7, "C*": 9}, "sunlight_absorbed_by_an_opaque_piece_percent": 41, "daylight_through_a_10_nm_film_percent": 42, "width_of_hyperbolic_range_eV": 0.0, "absorption_of_a_small_sphere_in_water_um2_per_um3": {"400 to 700 nm": 24, "700 to 1350 nm": 6.4}, "mean_interband_ε2_from_800_to_2500_nm": 37}, "ground_state": {"method": "r²SCAN", "program": "dft", "energy_above_hull_meV_per_atom": 103, "magnetic_order": "none"}, "notes_on_the_results": {"notes": ["The free electrons' plasma energy is 3.28 eV (4.3 along b, 3.0 at 57° from a and 2.1 at 17° from c). The plasmon is given for light polarised in the direction in which the crystal conducts best. With the transitions between bands, the lowest plasmon lies at 11.51 eV, where that polarisation's ε₁ rises through zero and ε₂, with the free electrons' part, is 0.89.", "Up to 8 eV, the mean ε₂ of the transitions between bands has a local peak of 11 at 3.0 eV. For light polarised in the direction in which the crystal conducts best, the ε₂ of the transitions between bands is already over 1 at 0.3 eV, the lowest energy that is looked at, so no onset is given. A clear window, in which it stays under 1 just above the plasmon, is looked for only where the plasmon lies under 5 eV.", "At 633 nm, by axis, ε is −7.6 + 12i along b, −5.8 + 9.2i at 5° from a and −2.3 + 9.6i nearly perpendicular to the ab plane. Depending on the polarisation, the reflectance runs from 49 to 61%, a contrast of 12 points.", "The absorption of a small sphere of it in water has no strong, clear peak between 0.5 and 5 eV, but rises to 95 μm² per μm³ by 5 eV. The sphere's plasmon needs ε₁ near −3.5 and a small ε₂.", "From 2.12 eV to 3.08 eV, ε₁ is negative for one polarisation and positive for another, and that is the widest of several such stretches. But to count as hyperbolic it has to be larger in size than ε₂ in both, and no such range is 0.05 eV wide. Within that stretch it comes nearest at 2.47 eV, where ε is −2.6 + 8.9i along b and 2.6 + 8.9i at 64° from c.", "The remaining notes are on the crystal's structure and ground state.", "The crystal's relaxation moved far from the starting structure."]}, "run_times": {"this_property": ["r²SCAN single point with independent-particle optics (14 atoms, 192 k-points, 189 bands, k·p interpolation between the k-points): 71 s on 16 vCPUs (AMD EPYC)."]}}